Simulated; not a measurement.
{"formula": "Zr2Ni2In", "space_group": "P4/mbm", "property": "electron–phonon coupling and superconductivity", "method": {"name": "An attempt at harmonic phonons and their coupling to the electrons by linear response in r²SCAN, without spin–orbit coupling", "program": "dft", "known_error": "In our tests, several metals that have been made had an imaginary phonon in PBEsol, and of the 48 that didn't, three had one in r²SCAN."}, "structure": {"cell": {"a": 7.178, "c": 3.323}, "sites": [["Zr", "4g", 0.1678, 0.6678, 0], ["Ni", "4h", 0.3751, 0.8751, 0.5], ["In", "2b", 0, 0, 0.5]], "relaxed_in": "r²SCAN", "starting_structure": "a calculated one from the Materials Project"}, "values": {"electron_phonon_coupling_lambda": null, "superconducting_temperature_K": null}, "ground_state": {"method": "r²SCAN", "program": "dft", "energy_above_hull_meV_per_atom": 0, "magnetic_order": "none"}, "notes_on_the_results": {"notes": ["No value is given. In r²SCAN it has an imaginary harmonic phonon, of 4.7i meV at q = (0, 0, 0.5) in the reciprocal axes of the cell that is given. The crystal may distort, or be held by its atoms' own motion, or the functional may be wrong. A mode this small can also come from too few k-points. In that phonon, Ni has 78% of the atoms' mean square displacement and Zr 22%. That displacement is 78% along c and 22% in the plane of a and b. Of the mean square motion between Ni and its nearest neighbours (Zr and Ni), 5% is along the bonds and the rest across them."]}, "run_times": {"this_property": ["r²SCAN single point, 2 runs (10 atoms): 9 s (72 k-points) and 22 s (500 k-points) on 4 vCPUs (Intel Xeon).", "r²SCAN relaxation (10 atoms, 216 k-points, 4 steps): 27 s on 4 vCPUs (Intel Xeon).", "r²SCAN DFPT electron–phonon coupling with its ground state, Boltzmann resistivity and Eliashberg equations, stopped early after an imaginary phonon (10 atoms, 216 k-points, 8-point q-mesh): 1.8 min on 60 vCPUs (Intel Xeon).", "Together these used 1.8 vCPU-hours."]}}